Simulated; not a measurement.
{"formula": "Fe4Co2SnSi", "space_group": "P-4m2", "property": "orbital make-up of the electronic states", "method": {"name": "r²SCAN, with Löwdin's projections of the states", "program": "our DFT code", "known_error": "In our tests on 61 crystals, our DFT code and VASP agreed within 0.05 eV on a centre and 1 point on a share nine times in ten, but another choice of orbitals often changes a share by 10 to 60% of itself, and typically moves a centre by 0.1 eV, or by 0.3 for an early metal's d and 0.7 for a metal's p."}, "notes": ["Our DFT code projects the states on free atoms' orbitals, made orthogonal by Löwdin's method, and our own script averages over energy, so counts and shares are approximate.", "A shell's centre is the mean energy of the middle 80% of its filled states, over all its element's atoms, and its marks are the means around their 10% and 90% points. Its count includes its share of the bonds, so a formally empty shell has one too.", "Energies are from the Fermi level, and states are counted down to −12 eV, or −17 for Sn 5s, Sn 5p and Si 3p. A shell may have gaps between its marks, so its centre is a mean and needn't be a level. Weight in a distant band can pull a mark far out, and the centre too.", "Densities of states are of both spins, and are converged to about 5%, except beside narrow peaks and in dips. Those at the Fermi level are averaged over about 0.1 eV, so beside a steep edge they take in its tail.", "The rest of the states lies in shells that aren't named, such as most elements' outer s, or in no orbital, as between the atoms. Most metals' empty p shells aren't projected on, so their neighbours' counts and shares take in part of that weight.", "These states are calculated without spin–orbit coupling, which would split Sn 5p.", "The remaining notes are on the crystal's structure and ground state.", "r²SCAN puts the magnetic metals Cr, Fe and Co too low in energy beside many of their compounds, so one that has been made can seem unstable, most of all where that element is among its competing phases. r²SCAN puts grey tin, the reference for Sn, about 0.1 eV per atom too far below white tin, the metal (against the real difference in Mehl et al., arXiv:2010.07168). So a metal's formation energy can be about 0.1 eV too high for each Sn atom, as our fit to measured intermetallics also finds, with a wide scatter. That changes its energy above the hull only where elemental Sn is a competing phase.", "r²SCAN can give a metal moments that are too large, or that the real one lacks, and can choose the wrong order."], "structure": {"cell": {"a": 4.063, "c": 5.857}, "sites": [["Fe", "1a", 0, 0, 0], ["Fe", "1c", 0.5, 0.5, 0.5], ["Fe", "2g", 0, 0.5, 0.2688], ["Co", "2g", 0, 0.5, 0.7289], ["Sn", "1b", 0.5, 0.5, 0], ["Si", "1d", 0, 0, 0.5]], "relaxed_in": "r²SCAN", "starting_structure": "a calculated one from the Open Quantum Materials Database"}, "values": {"filled_shells": {"Fe 3d": {"electrons_per_atom": 6.8, "centre_eV": -2.59, "lower_mark_eV": -4.8, "upper_mark_eV": -0.8}, "Co 3d": {"electrons_per_atom": 8.0, "centre_eV": -2.27, "lower_mark_eV": -4.4, "upper_mark_eV": -0.7}, "Sn 5s": {"electrons_per_atom": 1.4, "centre_eV": -9.11, "lower_mark_eV": -10.8, "upper_mark_eV": -4.6}, "Sn 5p": {"electrons_per_atom": 3.3, "centre_eV": -4.49, "lower_mark_eV": -6.8, "upper_mark_eV": -1.6}, "Si 3p": {"electrons_per_atom": 3.2, "centre_eV": -4.61, "lower_mark_eV": -6.7, "upper_mark_eV": -1.7}}, "states_at_the_fermi_level_per_eV_per_atom": 0.64, "mean_states_per_eV_per_atom_in_ranges_from_the_fermi_level": {"−1.5 to 0 eV": 0.96, "−0.3 to 0 eV": 0.72, "0 to 0.3 eV": 0.58, "0 to 1.5 eV": 0.61}, "shares_at_the_fermi_level_percent": {"Fe 3d": 49, "Co 3d": 34, "Si 3p": 5, "Sn 5p": 4, "Sn 5s": 1, "the rest": 8}, "states_at_the_fermi_level_per_eV_per_atom_of_its_element": {"Fe 3d": 0.62, "Co 3d": 0.87, "Sn 5s": 0.031, "Sn 5p": 0.2, "Si 3p": 0.23}}, "ground_state": {"method": "r²SCAN", "program": "our DFT code", "energy_above_hull_meV_per_atom": 136, "magnetic_order": "ferromagnetic"}, "notes_on_the_results": {"notes": ["Within 1.5 eV of the Fermi level the density of states, per eV and atom and averaged over about 0.1 eV, is highest (1.88) at the lower end of that range. Within 1.5 eV of the Fermi level it is lowest (0.17) at +0.45 eV."]}, "run_times": {"this_property": ["Our DFT code, r²SCAN single point with density of states (8 atoms, 486 k-points, 2,816-point k-mesh for the density of states, spin-polarised): 54 s on 16 vCPUs (AMD EPYC)."]}}